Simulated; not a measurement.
{"formula": "TiS3", "space_group": "P2_1/m", "property": "relaxed structure and ground state", "method": {"name": "r²SCAN+D4", "program": "dft", "in_general": "The crystal is relaxed with density functional theory in a plane-wave PAW code, using r²SCAN+D4, with spin. That is r²SCAN, a meta-GGA functional, with the D4 correction for dispersion forces. DFT starts from a learned potential's guess (PET-MAD or PET-OMat) where that lies near the starting structure, and from the starting structure too where the guess goes far. A few collinear magnetic orders are tried wherever a moment survives, and the relaxation keeps the starting symmetry unless such an order lowers it. All this is at 0 K, for perfectly ordered crystals, without zero-point energy, spin–orbit coupling or a Hubbard U. D4 adds an attraction between pairs of atoms, whose strength goes by their elements, their numbers of neighbours and their estimated charges, and a term for triples. For many elements the pairs' strength can change abruptly with the number of neighbours, which put steps of up to 40 meV per atom in the energies of their measured crystals as we scaled the cells. Such steps turned up with Be, Na, Mg, K, Ca, Cr, Mn, Fe, Co, Ni, Rb, Sr, Tc, Ru, Pd, In, Sn, Cs, Ba, Eu, Re, Os, Tl and Pb, though seldom with some of them. Smaller ones, of up to about 7 meV per atom, also turned up with some of the other elements, most often Mo and W."}, "values": {"volume_Å3_per_atom": 18.7, "density_g_per_cm3": 3.2, "formation_energy_eV_per_atom": -1.161, "band_gap_eV": 0.49, "least_direct_gap_eV": 0.51, "magnetic_order": "none"}, "structure": {"cell": {"a": 5.001, "b": 3.404, "c": 8.863, "beta": 97.36}, "sites": [["Ti", "2e", 0.2159, 0.25, 0.3485], ["S", "2e", 0.0276, 0.25, 0.8204], ["S", "2e", 0.6219, 0.25, 0.8232], ["S", "2e", 0.7383, 0.25, 0.4503]], "relaxed_in": "r²SCAN+D4", "starting_structure": "a measured one from the Crystallography Open Database", "before_relaxation": {"space_group": "P2_1/m", "cell": {"a": 4.948, "b": 3.379, "c": 8.748, "beta": 97.62}, "sites": [["Ti", "2e", 0.2128, 0.25, 0.349], ["S", "2e", 0.0386, 0.25, 0.8236], ["S", "2e", 0.6117, 0.25, 0.827], ["S", "2e", 0.7399, 0.25, 0.4486]]}}, "measured": ["Measured at 293 K: a = 4.948 Å, b = 3.379 Å, c = 8.748 Å and β = 97.62° (Lipatov et al., Nanoscale, 2015; COD 1520546). The relaxed volume is 3.2% larger. In the measured cell, the relaxed fractional coordinates put every atom within 0.07 Å of its measured place."], "notes_on_the_results": {"notes": ["Relaxed TiS₃: space group P2_1/m, 8 atoms in the primitive cell, 18.70 Å³ per atom, 3.20 g/cm³", "Neighbours: Ti has 8 S at 2.45 to 2.66 Å. S1 has 1 S at 2.03 Å and 2 Ti at 2.48 Å. S2 has 1 S at 2.03 Å and 2 Ti at 2.49 Å. S3 has 4 Ti (2 at 2.45, 1 at 2.65 and 1 at 2.66 Å). The shortest Ti–Ti distance is 3.40 Å.", "The strongest bonds, judged by their lengths, form layers, and the shortest contact between those is S–S at 3.65 Å.", "Formation energy: −1.161 eV per atom, from ω-Ti (space group P6/mmm; r²SCAN+D4 puts this form 18 meV per atom lower than hcp Ti) and orthorhombic S₈ (space group Fddd).", "Magnetism: no moments. No lower state came from starting with parallel or opposed spins.", "Band gap (r²SCAN+D4): 0.49 eV, indirect, from Γ to the zone-boundary point k = (0, 0, 0.5). The least direct gap is 0.51 eV, at the zone-boundary point k = (0, 0, 0.5). Here k is in the reciprocal axes of the conventional cell."]}, "run_times": {"this_calculation": ["r²SCAN+D4 single point, 4 runs (8 atoms): from 3 s (80 k-points, light settings) to 7 s (80 k-points, spin-polarised, light settings) on 4 vCPUs (AMD EPYC), summing to 23 s.", "r²SCAN+D4 relaxation, 2 runs (8 atoms): 9 s (126 k-points, 8 steps) and 18 s (288 k-points, 3 steps) on 16 vCPUs (Intel Xeon).", "r²SCAN+D4 single point with band energies (8 atoms, 150 k-points, bands at 244 k-points): 13 s on 16 vCPUs (Intel Xeon).", "r²SCAN+D4 single point with band energies, 2 runs (8 atoms, 150 k-points): 5 s (bands at 22 k-points) and 6 s (bands at 11 k-points) on 4 vCPUs (AMD EPYC).", "Together these used 13 vCPU-minutes."]}}